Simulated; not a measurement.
{"formula": "Sb2Se3", "space_group": "Pnma", "property": "the electronic and static permittivities, Born charges and optical vibrations at Γ", "method": {"name": "the dielectric response, starting from the crystal as relaxed in r²SCAN+D3", "program": "our DFT code", "run_in": "r²SCAN+D3", "as_run": ["Our DFT code calculated the response to a field and the vibrations at Γ by perturbation theory in r²SCAN+D3, for the relaxed crystal."], "by_quantity": ["birefringence: r²SCAN+D3, of the electrons alone, at long wavelengths; in size", "refractive index: r²SCAN+D3, of the electrons alone, at long wavelengths"], "in_general": "Perturbation theory gives the electronic permittivity and, except in most magnets, the Born charges. Where it can't take the ground state's functional, another stands in. Harmonic vibrations give the ions' part. Against measurements, r²SCAN's electronic permittivity was typically 5% off (HSE06's 2%), at worst 31% high or 66% low, and the top frequency 3%. Across 120 crystals, r²SCAN's static permittivity was typically 4% off below 20, and 21% above. Our DFT code gives the electrons' response and force constants. A repeat uses VASP. Our own scripts take slopes where runs give only forces or Berry phases, impose symmetry and sum rules, find the modes, and apply Gonze and Lee's formulas.", "caveats": ["In our tests r²SCAN's ε∞ was 7% above measurement in GaAs, but 29% in Cu₂O, whose band edge has d states."]}, "notes": ["Our DFT code calculated the response to a field and the vibrations at Γ by perturbation theory in r²SCAN+D3, for the relaxed crystal."], "caution": "Some of these results are doubtful; see the notes after them.", "structure": {"cell": {"a": 12.003, "b": 3.985, "c": 11.593}, "sites": [["Sb", "4c", 0.0305, 0.25, 0.1709], ["Sb", "4c", 0.3552, 0.25, 0.9616], ["Se", "4c", 0.053, 0.25, 0.6286], ["Se", "4c", 0.2104, 0.25, 0.3062], ["Se", "4c", 0.3721, 0.25, 0.5542]], "relaxed_in": "r²SCAN+D3", "starting_structure": "a measured one from the Crystallography Open Database"}, "values": {"electronic_permittivity": 14.98, "static_permittivity": 72.2, "refractive_index": 3.871, "birefringence": 1.11, "lowest_optical_vibration_at_Γ_in_cm⁻¹": 18, "highest_vibration_at_Γ_without_the_longitudinal_shift_in_cm⁻¹": 232, "highest_vibration_at_Γ_with_the_longitudinal_shift_in_cm⁻¹": 232}, "notes_on_the_results": {"notes": ["Electronic permittivity ε∞, with the ions held: 9.85 along a, 18.04 along b and 17.06 along c, with a mean of 14.98. Well below the gap and above the vibrations, the mean gives a refractive index of 3.871, and the birefringence is 1.110. In r²SCAN+D3, whose gaps are usually too narrow, the least direct gap is only 1.16 eV, so the index and the figures that follow from it may be too large. In our tests r²SCAN's ε∞ was 7% above measurement in GaAs, but 29% in Cu₂O, whose band edge has d states.", "Born charges in e, as means over directions: Sb1 +4.76 (principal values +1.73, +5.48 and +7.06), Sb2 +4.59 (principal values +2.29, +4.35 and +7.13), Se1 −3.21 (principal values −4.31, −3.99 and −1.32), Se2 −2.83 (principal values −3.95, −3.44 and −1.11), Se3 −3.31 (principal values −4.67, −4.00 and −1.26).", "Static permittivity, with the ions free and the cell held: 12.8 along a, 97.9 along b and 106 along c, with a mean of 72.2. Of the 57.3 that the ions add to the mean, 16.9 comes from the vibration at 82 cm⁻¹ (kinetic energy 61% Se and 39% Sb), 15.1 from that at 63 cm⁻¹ (59% Sb and 41% Se) and 11.5 from that at 36 cm⁻¹ (53% Sb and 47% Se). The lowest vibration that adds 0.1 or more is at 30 cm⁻¹ (54% Sb and 46% Se), and adds 0.10. The polar vibrations' mean frequency, weighted by what each adds and taken over inverse squares, is 55 cm⁻¹.", "Optical vibrations at Γ, without the longitudinal shift, run from 18 to 232 cm⁻¹, and number 57. The lowest one's kinetic energy is 58% Sb and 42% Se, and the highest one's 58% Se and 42% Sb. With the field that a long polar wave brings, the highest frequency in any direction is 232 cm⁻¹.", "The lowest frequency is too near zero to tell whether the crystal would distort, since for such a vibration a real one under 20 cm⁻¹ can't be told from an imaginary one."], "on_the_method": {"caveats": ["In r²SCAN+D3, whose gaps are usually too narrow, the least direct gap is only 1.16 eV, so the index and the figures that follow from it may be too large.", "The lowest frequency is too near zero to tell whether the crystal would distort, since for such a vibration a real one under 20 cm⁻¹ can't be told from an imaginary one."]}}, "run_times": {"this_calculation": ["Our DFT code, r²SCAN+D3 DFPT Γ-point phonons, permittivity and Born charges with their ground state (20 atoms, 40 k-points, 960-point k-mesh for the field's response in a reduced basis): 50 min on 16 vCPUs (Intel Xeon)."]}}